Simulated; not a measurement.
{"material": "amorphous Al₀.₉Zr₀.₁O₁.₃₃N₀.₁₅ on SiGe", "family": "amorphous insulators on silicon, germanium and other cubic channels", "design": {"channel": "SiGe", "host": "Al", "guest": "Zr", "share": 0.1, "nitrogen": 0.1}, "what": "one periodic stack of amorphous Al₀.₉Zr₀.₁O₁.₃₃N₀.₁₅ and SiGe(001), with two interfaces", "formula": "Al52Zr6Ge44N10O91Si44", "method": "A stack is periodic, with two abrupt interfaces on SiGe(001), and has no native oxide, interlayer, hydrogen or fixed charge. The insulator has just enough extra anions to take the electrons of the faces' cut bonds. The channel is an unstrained, ordered cell of eight atoms, and not a random alloy. The insulator was melted and quenched between the faces by the learned potential PET-MAD, with every mass set to 25 u, under restraints that keep the channel whole, its back bonds free of anions, the anions apart and the film unpolarised. Then r²SCAN relaxed it for up to about eight steps at one k-point, with the channel's inner planes held, and lined up the two sides by the potentials at their atoms. The insulator's edges are medians over 6 cells of the glass alone, which PET-MAD quenched and r²SCAN relaxed. They are from PBE0 with 1/ε∞ of exact exchange, in one snapshot of PET-MAD's zero-point and 300 K vibrations. The channel's edges are HSE06's at r²SCAN's lattice, with the valence edge raised as spin–orbit coupling raises r²SCAN's. The code is our DFT code, but for the channel's lattice and spin–orbit shift and the glass's ε∞, which are VASP's.", "check_against_measurements": {"summary": "This method failed its check, against internal photoemission from one group on 12 channels and photoemission from seven groups on silicon. Between channels, a change in the insulator's conduction edge over the channel's valence edge was 0.68 eV off (root mean square), where 0.5 was allowed and predicting no change gives 0.70. A change of insulator was 0.69 eV off for electrons, against 0.64, and 0.87 for holes, against 0.92. Without silica, both were about twice as far off as predicting no change. Against internal photoemission, the conduction edges of insulators other than silica lay 0.5 eV too low on silicon, on average, and 0.5 eV too high on germanium. Barriers for holes were 0.7 eV too high on average, and Al₂O₃'s and HfO₂'s on silicon 0.9 to 2.3 eV too high. Nine of the alloy channels weren't compared, SiGe among them. The channel's gap, which the barrier for electrons subtracts, is unchecked, as are the density, the permittivity and the bonds.", "properties": {}}, "caveats": ["The potential feels no long-range field, and it sets where the ions near the interface end up, and so the interface's dipole. Melting eight pairs again in r²SCAN moved their mean barriers by up to 0.7 eV, and the standard errors leave that out.", "A stack has a gap if r²SCAN gives it over 0.3 eV at its one k-point. The others are averaged in, and the mean is unsound if they are the majority.", "By our own rule, a cell is partly crystallised if its cations' strongest Bragg peak is over half a perfect crystal's. Glassy ones have 0.15 to 0.4 of it, and some lie between.", "The hybrid's gaps of these glasses can miss those of real films by about 2 eV either way. Silica's is 9.9 eV against a measured 8.9 (Afanas'ev and Stesmans, 2000)."], "this_stack": {"electron_barrier_ev": 2.116, "hole_barrier_ev": 3.54, "r2scan_gap_at_one_k_point_ev": 0.346}, "mean_of_all_stacks": {"electron_barrier_ev": 2.178, "hole_barrier_ev": 3.475, "percent_with_a_gap": 100.0}, "partly_crystallised": false, "strongest_bragg_peak_of_the_cations": 0.144, "mean_atom_of_the_channel_faces": {"bonds_to_insulator_anions": 1.938, "bonds_to_insulator_cations": 0.062, "bonds_along_the_face": 0.0, "share_with_under_four_bonds": 0.125}, "largest_force_left_ev_angstrom": 0.095, "quench_ps": 13.8, "structure_from_learned_potential": {"lattice_angstrom": [[11.106, 0.0, 0.0], [0.0, 11.106, 0.0], [0.0, 0.0, 31.594]], "sites_fractional": [["Si", 0.9893, 0.9808, 0.4363], ["Ge", 0.2664, 0.2662, 0.4461], ["Si", 0.0023, 0.466, 0.4347], ["Ge", 0.264, 0.7581, 0.4423], ["Si", 0.4832, 0.9634, 0.4455], ["Ge", 0.7766, 0.263, 0.4442], ["Si", 0.4905, 0.4711, 0.4414], ["Ge", 0.7812, 0.7783, 0.4388], ["Si", 0.1345, 0.3634, 0.3911], ["Ge", 0.3882, 0.1225, 0.4021], ["Si", 0.1229, 0.8679, 0.3949], ["Ge", 0.386, 0.6182, 0.3982], ["Si", 0.627, 0.3675, 0.3976], ["Ge", 0.8775, 0.1207, 0.395], ["Si", 0.624, 0.8755, 0.3965], ["Ge", 0.8877, 0.6194, 0.3975], ["Si", 0.0024, 0.2446, 0.351], ["Ge", 0.2514, 0.0034, 0.3547], ["Si", 0.003, 0.7456, 0.3513], ["Ge", 0.2511, 0.5039, 0.3518], ["Si", 0.5052, 0.2457, 0.3535], ["Ge", 0.7444, 0.0019, 0.3518], ["Si", 0.5045, 0.748, 0.3529], ["Ge", 0.7471, 0.5016, 0.3539], ["Si", 0.1223, 0.125, 0.3076], ["Ge", 0.3778, 0.375, 0.3076], ["Si", 0.1223, 0.625, 0.3076], ["Ge", 0.3778, 0.875, 0.3076], ["Si", 0.6223, 0.125, 0.3076], ["Ge", 0.8778, 0.375, 0.3076], ["Si", 0.6223, 0.625, 0.3076], ["Ge", 0.8778, 0.875, 0.3076], ["Si", 0.0027, 0.0, 0.2636], ["Ge", 0.2472, 0.25, 0.2636], ["Si", 0.0027, 0.5, 0.2636], ["Ge", 0.2472, 0.75, 0.2636], ["Si", 0.5027, 0.0, 0.2636], ["Ge", 0.7472, 0.25, 0.2636], ["Si", 0.5027, 0.5, 0.2636], ["Ge", 0.7472, 0.75, 0.2636], ["Si", 0.1223, 0.375, 0.2197], ["Ge", 0.3778, 0.125, 0.2197], ["Si", 0.1223, 0.875, 0.2197], ["Ge", 0.3778, 0.625, 0.2197], ["Si", 0.6223, 0.375, 0.2197], ["Ge", 0.8778, 0.125, 0.2197], ["Si", 0.6223, 0.875, 0.2197], ["Ge", 0.8778, 0.625, 0.2197], ["Si", 0.0027, 0.25, 0.1758], ["Ge", 0.2472, 0.0, 0.1758], ["Si", 0.0027, 0.75, 0.1758], ["Ge", 0.2472, 0.5, 0.1758], ["Si", 0.5027, 0.25, 0.1758], ["Ge", 0.7472, 0.0, 0.1758], ["Si", 0.5027, 0.75, 0.1758], ["Ge", 0.7472, 0.5, 0.1758], ["Si", 0.1223, 0.125, 0.1318], ["Ge", 0.3778, 0.375, 0.1318], ["Si", 0.1223, 0.625, 0.1318], ["Ge", 0.3778, 0.875, 0.1318], ["Si", 0.6223, 0.125, 0.1318], ["Ge", 0.8778, 0.375, 0.1318], ["Si", 0.6223, 0.625, 0.1318], ["Ge", 0.8778, 0.875, 0.1318], ["Si", 0.0015, 0.0073, 0.0868], ["Ge", 0.2422, 0.2552, 0.0868], ["Si", 0.9989, 0.4983, 0.0875], ["Ge", 0.2486, 0.7582, 0.0882], ["Si", 0.495, 0.0081, 0.0885], ["Ge", 0.7476, 0.2568, 0.0862], ["Si", 0.4982, 0.507, 0.0883], ["Ge", 0.7451, 0.752, 0.0871], ["Si", 0.1062, 0.3684, 0.0424], ["Ge", 0.3823, 0.141, 0.0428], ["Si", 0.133, 0.8915, 0.0437], ["Ge", 0.3799, 0.6366, 0.0446], ["Si", 0.6188, 0.3917, 0.0435], ["Ge", 0.8917, 0.1454, 0.0418], ["Si", 0.6211, 0.8894, 0.0471], ["Ge", 0.8774, 0.6264, 0.0427], ["Si", 0.0165, 0.2506, 0.9765], ["Ge", 0.2381, 0.0469, 0.9935], ["Si", 0.0347, 0.7356, 0.0087], ["Ge", 0.231, 0.5185, 0.0069], ["Si", 0.5335, 0.2407, 0.0008], ["Ge", 0.7479, 0.0193, 0.001], ["Si", 0.5086, 0.7636, 0.0014], ["Ge", 0.7142, 0.5397, 0.9937], ["O", 0.0696, 0.0568, 0.4685], ["O", 0.9051, 0.616, 0.6979], ["O", 0.8412, 0.3812, 0.77], ["O", 0.0383, 0.5265, 0.7769], ["Zr", 0.7071, 0.4892, 0.7753], ["Al", 0.8565, 0.4644, 0.6779], ["O", 0.4079, 0.154, 0.6126], ["O", 0.1103, 0.4775, 0.8704], ["O", 0.0042, 0.6464, 0.5415], ["O", 0.4164, 0.9335, 0.579], ["O", 0.5383, 0.9768, 0.4925], ["O", 0.3826, 0.3826, 0.4549], ["Al", 0.3548, 0.9961, 0.8285], ["Al", 0.7669, 0.8089, 0.7826], ["O", 0.5153, 0.4766, 0.7872], ["Zr", 0.9899, 0.0416, 0.7629], ["Al", 0.9891, 0.2686, 0.5879], ["O", 0.4306, 0.8898, 0.8638], ["O", 0.8905, 0.5423, 0.6255], ["O", 0.9978, 0.1627, 0.6381], ["O", 0.5649, 0.5294, 0.48], ["Zr", 0.5614, 0.0052, 0.6175], ["Al", 0.4251, 0.9522, 0.9171], ["O", 0.259, 0.2887, 0.914], ["Al", 0.1043, 0.8504, 0.6936], ["O", 0.209, 0.0049, 0.6318], ["O", 0.0922, 0.7288, 0.7319], ["O", 0.0362, 0.3803, 0.954], ["O", 0.4246, 0.0692, 0.7251], ["Al", 0.6276, 0.3725, 0.6815], ["O", 0.4064, 0.4354, 0.8801], ["O", 0.3216, 0.4908, 0.9631], ["O", 0.5895, 0.4696, 0.6353], ["O", 0.7744, 0.3166, 0.6665], ["O", 0.3547, 0.6902, 0.6056], ["Al", 0.2173, 0.6421, 0.7118], ["Al", 0.2479, 0.4003, 0.5771], ["N", 0.3448, 0.3074, 0.7564], ["O", 0.4655, 0.8391, 0.9585], ["O", 0.4135, 0.1166, 0.8718], ["O", 0.653, 0.4861, 0.8504], ["O", 0.7295, 0.7253, 0.6466], ["Al", 0.8957, 0.6944, 0.6473], ["Al", 0.9593, 0.6519, 0.749], ["Al", 0.3779, 0.3768, 0.9329], ["O", 0.3028, 0.0342, 0.9402], ["O", 0.2247, 0.9931, 0.8635], ["Al", 0.1341, 0.5683, 0.8227], ["Al", 0.4667, 0.2262, 0.7324], ["O", 0.2344, 0.7183, 0.4971], ["O", 0.4797, 0.653, 0.6702], ["Zr", 0.7984, 0.9138, 0.6945], ["O", 0.4856, 0.2861, 0.9557], ["Zr", 0.5254, 0.9047, 0.7373], ["O", 0.8772, 0.7676, 0.5924], ["N", 0.7746, 0.2146, 0.4993], ["O", 0.7219, 0.0402, 0.6446], ["N", 0.7181, 0.5955, 0.5599], ["O", 0.1975, 0.5128, 0.6852], ["Al", 0.3584, 0.2729, 0.6488], ["Al", 0.6186, 0.4742, 0.5798], ["O", 0.0717, 0.2426, 0.7677], ["O", 0.8598, 0.1053, 0.7039], ["Al", 0.2465, 0.3864, 0.8644], ["O", 0.0263, 0.9351, 0.5436], ["Al", 0.2847, 0.0023, 0.7432], ["O", 0.8258, 0.2102, 0.5917], ["O", 0.6782, 0.2495, 0.8966], ["O", 0.8159, 0.6532, 0.7802], ["Al", 0.9944, 0.3773, 0.7547], ["Al", 0.8382, 0.2139, 0.9023], ["O", 0.9105, 0.1858, 0.9493], ["Al", 0.2952, 0.0361, 0.5881], ["O", 0.3459, 0.4167, 0.6252], ["N", 0.1084, 0.3704, 0.6055], ["O", 0.0332, 0.8461, 0.8862], ["O", 0.9679, 0.8067, 0.9719], ["N", 0.3683, 0.8806, 0.7762], ["O", 0.246, 0.5409, 0.5477], ["O", 0.8326, 0.1308, 0.7842], ["O", 0.6644, 0.7862, 0.7177], ["O", 0.4785, 0.5387, 0.5703], ["O", 0.6636, 0.0167, 0.7339], ["O", 0.8712, 0.3672, 0.8878], ["Al", 0.3223, 0.7251, 0.796], ["O", 0.2385, 0.0724, 0.5407], ["Al", 0.1374, 0.6009, 0.5132], ["Al", 0.6237, 0.6421, 0.5113], ["Al", 0.3844, 0.7774, 0.6505], ["O", 0.3451, 0.3057, 0.5493], ["O", 0.2655, 0.0827, 0.7896], ["Al", 0.2607, 0.1451, 0.8874], ["O", 0.9916, 0.3887, 0.6977], ["O", 0.7955, 0.9015, 0.8279], ["O", 0.4405, 0.663, 0.8307], ["N", 0.1331, 0.0046, 0.7151], ["N", 0.9085, 0.3644, 0.4557], ["Al", 0.7163, 0.4131, 0.8941], ["Al", 0.9112, 0.9338, 0.8655], ["O", 0.627, 0.2659, 0.7385], ["O", 0.8282, 0.8573, 0.9094], ["O", 0.7029, 0.4774, 0.9437], ["N", 0.8863, 0.8843, 0.7481], ["Al", 0.372, 0.6451, 0.551], ["O", 0.619, 0.7466, 0.8851], ["Al", 0.9512, 0.7546, 0.9209], ["O", 0.9106, 0.4002, 0.5511], ["O", 0.3247, 0.6168, 0.7524], ["Al", 0.8858, 0.5459, 0.5679], ["O", 0.6116, 0.0943, 0.8296], ["O", 0.0885, 0.523, 0.4705], ["Al", 0.9912, 0.4622, 0.9083], ["O", 0.6299, 0.6908, 0.9801], ["O", 0.582, 0.0033, 0.9163], ["Al", 0.5141, 0.8868, 0.5369], ["O", 0.0238, 0.9677, 0.819], ["O", 0.6068, 0.3276, 0.5621], ["Al", 0.9177, 0.2978, 0.5085], ["Al", 0.7137, 0.2082, 0.5514], ["Al", 0.4966, 0.5149, 0.8425], ["O", 0.4885, 0.2862, 0.6795], ["O", 0.3688, 0.8756, 0.4517], ["Al", 0.1345, 0.8702, 0.845], ["Al", 0.4725, 0.235, 0.5645], ["Al", 0.758, 0.0574, 0.8251], ["O", 0.2651, 0.474, 0.8149], ["O", 0.9632, 0.835, 0.6655], ["Al", 0.5719, 0.134, 0.8807], ["N", 0.6905, 0.5097, 0.7099], ["O", 0.4835, 0.8973, 0.6659], ["O", 0.8533, 0.0855, 0.8706], ["O", 0.6326, 0.8676, 0.5779], ["O", 0.6062, 0.8199, 0.7929], ["Al", 0.4399, 0.5465, 0.6267], ["O", 0.2131, 0.2444, 0.8424], ["N", 0.1779, 0.7263, 0.8232], ["Al", 0.9739, 0.7996, 0.5514], ["O", 0.6351, 0.1398, 0.9962], ["O", 0.586, 0.1127, 0.5645], ["O", 0.1318, 0.6393, 0.9903], ["Al", 0.225, 0.2359, 0.7867], ["O", 0.2498, 0.7776, 0.6807], ["Al", 0.7417, 0.1576, 0.7395], ["Al", 0.534, 0.787, 0.8417], ["Al", 0.1317, 0.1065, 0.6634], ["Zr", 0.6662, 0.8405, 0.9322], ["Al", 0.7208, 0.7411, 0.59], ["Al", 0.3622, 0.463, 0.7696], ["Al", 0.1275, 0.388, 0.6628], ["Al", 0.0934, 0.0648, 0.5232], ["O", 0.4895, 0.7321, 0.5253], ["O", 0.9343, 0.6049, 0.9142], ["O", 0.725, 0.742, 0.4891], ["O", 0.0211, 0.2038, 0.5367], ["O", 0.1294, 0.157, 0.9783], ["O", 0.217, 0.2433, 0.6722], ["Al", 0.6357, 0.6519, 0.686], ["O", 0.8959, 0.8825, 0.4576], ["Al", 0.8367, 0.1693, 0.6477]]}, "structure_after_r2scan": {"lattice_angstrom": [[11.106, 0.0, 0.0], [0.0, 11.106, 0.0], [0.0, 0.0, 31.594]], "sites_fractional": [["Si", 0.9846, 0.9771, 0.4343], ["Ge", 0.2606, 0.2703, 0.4588], ["Si", 0.9982, 0.4582, 0.4341], ["Ge", 0.2605, 0.7491, 0.4433], ["Si", 0.4733, 0.9621, 0.4447], ["Ge", 0.7705, 0.2581, 0.443], ["Si", 0.49, 0.4671, 0.4398], ["Ge", 0.7737, 0.7751, 0.4386], ["Si", 0.1394, 0.3528, 0.392], ["Ge", 0.372, 0.1278, 0.4026], ["Si", 0.1206, 0.8615, 0.3951], ["Ge", 0.3818, 0.6132, 0.3976], ["Si", 0.624, 0.3621, 0.396], ["Ge", 0.8757, 0.1201, 0.3934], ["Si", 0.6185, 0.8747, 0.3958], ["Ge", 0.8815, 0.6144, 0.3969], ["Si", 0.0019, 0.2459, 0.3508], ["Ge", 0.2486, 0.9992, 0.3549], ["Si", 0.9996, 0.742, 0.3515], ["Ge", 0.2453, 0.4983, 0.352], ["Si", 0.4989, 0.2406, 0.3535], ["Ge", 0.7422, 0.9994, 0.3514], ["Si", 0.5003, 0.7458, 0.3529], ["Ge", 0.7437, 0.4971, 0.3531], ["Si", 0.1223, 0.125, 0.3076], ["Ge", 0.3778, 0.375, 0.3076], ["Si", 0.1223, 0.625, 0.3076], ["Ge", 0.3778, 0.875, 0.3076], ["Si", 0.6223, 0.125, 0.3076], ["Ge", 0.8778, 0.375, 0.3076], ["Si", 0.6223, 0.625, 0.3076], ["Ge", 0.8778, 0.875, 0.3076], ["Si", 0.0027, 0.0, 0.2636], ["Ge", 0.2472, 0.25, 0.2636], ["Si", 0.0027, 0.5, 0.2636], ["Ge", 0.2472, 0.75, 0.2636], ["Si", 0.5027, 0.0, 0.2636], ["Ge", 0.7472, 0.25, 0.2636], ["Si", 0.5027, 0.5, 0.2636], ["Ge", 0.7472, 0.75, 0.2636], ["Si", 0.1223, 0.375, 0.2197], ["Ge", 0.3778, 0.125, 0.2197], ["Si", 0.1223, 0.875, 0.2197], ["Ge", 0.3778, 0.625, 0.2197], ["Si", 0.6223, 0.375, 0.2197], ["Ge", 0.8778, 0.125, 0.2197], ["Si", 0.6223, 0.875, 0.2197], ["Ge", 0.8778, 0.625, 0.2197], ["Si", 0.0027, 0.25, 0.1758], ["Ge", 0.2472, 0.0, 0.1758], ["Si", 0.0027, 0.75, 0.1758], ["Ge", 0.2472, 0.5, 0.1758], ["Si", 0.5027, 0.25, 0.1758], ["Ge", 0.7472, 0.0, 0.1758], ["Si", 0.5027, 0.75, 0.1758], ["Ge", 0.7472, 0.5, 0.1758], ["Si", 0.1223, 0.125, 0.1318], ["Ge", 0.3778, 0.375, 0.1318], ["Si", 0.1223, 0.625, 0.1318], ["Ge", 0.3778, 0.875, 0.1318], ["Si", 0.6223, 0.125, 0.1318], ["Ge", 0.8778, 0.375, 0.1318], ["Si", 0.6223, 0.625, 0.1318], ["Ge", 0.8778, 0.875, 0.1318], ["Si", 0.0012, 0.01, 0.0861], ["Ge", 0.2456, 0.2503, 0.0872], ["Si", 0.9934, 0.5015, 0.0879], ["Ge", 0.2472, 0.7579, 0.0885], ["Si", 0.4955, 0.0051, 0.0881], ["Ge", 0.7473, 0.258, 0.0856], ["Si", 0.498, 0.505, 0.0886], ["Ge", 0.7424, 0.752, 0.0863], ["Si", 0.1132, 0.3742, 0.0471], ["Ge", 0.3803, 0.1339, 0.0411], ["Si", 0.1279, 0.8867, 0.0439], ["Ge", 0.3757, 0.6314, 0.0452], ["Si", 0.6141, 0.387, 0.0429], ["Ge", 0.8952, 0.1529, 0.0404], ["Si", 0.6164, 0.8858, 0.0449], ["Ge", 0.8729, 0.6261, 0.0411], ["Si", 0.9955, 0.223, 0.9746], ["Ge", 0.2298, 0.0369, 0.9942], ["Si", 0.0311, 0.7336, 0.0077], ["Ge", 0.227, 0.5166, 0.0058], ["Si", 0.5286, 0.238, 0.9996], ["Ge", 0.7461, 0.0241, 0.9981], ["Si", 0.5025, 0.7561, 0.0021], ["Ge", 0.7087, 0.5302, 0.9931], ["O", 0.0609, 0.0535, 0.4674], ["O", 0.8852, 0.5971, 0.6975], ["O", 0.8214, 0.36, 0.7656], ["O", 0.0175, 0.5068, 0.7768], ["Zr", 0.683, 0.4638, 0.7722], ["Al", 0.8407, 0.4479, 0.6767], ["O", 0.3945, 0.1431, 0.6119], ["O", 0.0902, 0.4613, 0.8715], ["O", 0.991, 0.6348, 0.5409], ["O", 0.4051, 0.9253, 0.5771], ["O", 0.5277, 0.9712, 0.4919], ["O", 0.3834, 0.3827, 0.4568], ["Al", 0.3368, 0.9832, 0.8285], ["Al", 0.7487, 0.789, 0.7817], ["O", 0.4941, 0.462, 0.7868], ["Zr", 0.9712, 0.0273, 0.7624], ["Al", 0.9748, 0.2526, 0.588], ["O", 0.4121, 0.8754, 0.8638], ["O", 0.8743, 0.5282, 0.6246], ["O", 0.9816, 0.1461, 0.6378], ["O", 0.5703, 0.5277, 0.4762], ["Zr", 0.5456, 0.9929, 0.6172], ["Al", 0.4081, 0.9352, 0.9176], ["O", 0.2434, 0.2744, 0.9139], ["Al", 0.0847, 0.8327, 0.6941], ["O", 0.1961, 0.9933, 0.6302], ["O", 0.072, 0.709, 0.731], ["O", 0.0101, 0.36, 0.9576], ["O", 0.4063, 0.0563, 0.725], ["Al", 0.6081, 0.3653, 0.6765], ["O", 0.3874, 0.4213, 0.8787], ["O", 0.3048, 0.484, 0.9598], ["O", 0.5719, 0.4591, 0.6311], ["O", 0.7547, 0.3035, 0.6655], ["O", 0.3378, 0.6823, 0.6021], ["Al", 0.1989, 0.6251, 0.7109], ["Al", 0.2331, 0.3857, 0.5763], ["N", 0.3242, 0.2925, 0.7555], ["O", 0.451, 0.8244, 0.9587], ["O", 0.395, 0.1046, 0.8698], ["O", 0.6347, 0.469, 0.8502], ["O", 0.7128, 0.7103, 0.6459], ["Al", 0.8781, 0.6786, 0.6476], ["Al", 0.9397, 0.6309, 0.7487], ["Al", 0.3617, 0.3655, 0.9319], ["O", 0.2882, 0.0213, 0.9397], ["O", 0.2062, 0.9776, 0.8631], ["Al", 0.113, 0.5515, 0.823], ["Al", 0.4501, 0.2137, 0.7328], ["O", 0.2383, 0.7036, 0.4998], ["O", 0.4604, 0.6404, 0.667], ["Zr", 0.7785, 0.8999, 0.6939], ["O", 0.473, 0.2812, 0.9552], ["Zr", 0.5066, 0.8924, 0.7368], ["O", 0.8629, 0.7551, 0.5924], ["N", 0.7642, 0.206, 0.4976], ["O", 0.7074, 0.0266, 0.6435], ["N", 0.706, 0.5858, 0.5582], ["O", 0.1795, 0.4957, 0.6844], ["Al", 0.3431, 0.2615, 0.6485], ["Al", 0.6015, 0.4653, 0.5758], ["O", 0.0531, 0.2253, 0.7669], ["O", 0.8408, 0.0936, 0.7036], ["Al", 0.2268, 0.371, 0.8645], ["O", 0.0146, 0.9177, 0.5397], ["Al", 0.2663, 0.9892, 0.7431], ["O", 0.8112, 0.1993, 0.5912], ["O", 0.6609, 0.2329, 0.894], ["O", 0.7953, 0.6336, 0.7784], ["Al", 0.976, 0.3588, 0.7533], ["Al", 0.8207, 0.1956, 0.8991], ["O", 0.906, 0.1547, 0.9421], ["Al", 0.2825, 0.0251, 0.5868], ["O", 0.3324, 0.4042, 0.6237], ["N", 0.0949, 0.3528, 0.6048], ["O", 0.0133, 0.8251, 0.8836], ["O", 0.969, 0.8034, 0.9695], ["N", 0.3486, 0.8659, 0.7758], ["O", 0.2306, 0.5254, 0.5473], ["O", 0.8126, 0.112, 0.784], ["O", 0.643, 0.7736, 0.7161], ["O", 0.4622, 0.5312, 0.5664], ["O", 0.6445, 0.0048, 0.7322], ["O", 0.8545, 0.3511, 0.8883], ["Al", 0.3035, 0.7091, 0.7951], ["O", 0.2257, 0.0574, 0.5391], ["Al", 0.1265, 0.5916, 0.5136], ["Al", 0.6177, 0.6395, 0.5097], ["Al", 0.3636, 0.765, 0.6487], ["O", 0.3319, 0.2917, 0.5482], ["O", 0.2487, 0.0694, 0.7895], ["Al", 0.2435, 0.1305, 0.8872], ["O", 0.9747, 0.3704, 0.6961], ["O", 0.7786, 0.879, 0.8273], ["O", 0.4233, 0.6495, 0.8296], ["N", 0.1148, 0.9885, 0.7144], ["N", 0.9049, 0.3567, 0.4553], ["Al", 0.6992, 0.3975, 0.8939], ["Al", 0.8924, 0.915, 0.8649], ["O", 0.6073, 0.2522, 0.7424], ["O", 0.8119, 0.84, 0.9099], ["O", 0.6901, 0.4653, 0.9434], ["N", 0.8653, 0.8707, 0.7473], ["Al", 0.3548, 0.6389, 0.5465], ["O", 0.6029, 0.733, 0.8832], ["Al", 0.9371, 0.7398, 0.9214], ["O", 0.8988, 0.389, 0.5499], ["O", 0.3059, 0.6007, 0.7515], ["Al", 0.8718, 0.5329, 0.5672], ["O", 0.5907, 0.0692, 0.8285], ["O", 0.0819, 0.5287, 0.4674], ["Al", 0.9733, 0.4452, 0.9109], ["O", 0.6208, 0.6812, 0.9794], ["O", 0.5636, 0.9892, 0.9158], ["Al", 0.5045, 0.8783, 0.5358], ["O", 0.0059, 0.9519, 0.8179], ["O", 0.5928, 0.3173, 0.559], ["Al", 0.9079, 0.2858, 0.5081], ["Al", 0.7015, 0.1977, 0.55], ["Al", 0.4798, 0.5014, 0.842], ["O", 0.4744, 0.2737, 0.6794], ["O", 0.3599, 0.8724, 0.449], ["Al", 0.1169, 0.854, 0.844], ["Al", 0.4605, 0.2235, 0.5641], ["Al", 0.7374, 0.0339, 0.8235], ["O", 0.2425, 0.4571, 0.8145], ["O", 0.9453, 0.8182, 0.6655], ["Al", 0.5533, 0.117, 0.8791], ["N", 0.6662, 0.496, 0.708], ["O", 0.4634, 0.8844, 0.6642], ["O", 0.8314, 0.0654, 0.8684], ["O", 0.6199, 0.8565, 0.5773], ["O", 0.5883, 0.8067, 0.7918], ["Al", 0.4221, 0.5377, 0.6226], ["O", 0.1912, 0.2293, 0.8425], ["N", 0.1592, 0.7092, 0.8221], ["Al", 0.9572, 0.7867, 0.5512], ["O", 0.6376, 0.1453, 0.9907], ["O", 0.5747, 0.1026, 0.5645], ["O", 0.127, 0.6351, 0.9896], ["Al", 0.2058, 0.2216, 0.7868], ["O", 0.2297, 0.7603, 0.6795], ["Al", 0.7233, 0.1457, 0.7397], ["Al", 0.5152, 0.7746, 0.8405], ["Al", 0.1165, 0.0905, 0.6627], ["Zr", 0.6482, 0.8244, 0.9305], ["Al", 0.7066, 0.7294, 0.5897], ["Al", 0.341, 0.4472, 0.7695], ["Al", 0.1109, 0.371, 0.6619], ["Al", 0.0802, 0.0514, 0.5222], ["O", 0.4808, 0.7252, 0.5225], ["O", 0.9194, 0.589, 0.9177], ["O", 0.7223, 0.7414, 0.4898], ["O", 0.0062, 0.1878, 0.5369], ["O", 0.1204, 0.1481, 0.9801], ["O", 0.2019, 0.228, 0.6715], ["Al", 0.6148, 0.6401, 0.6846], ["O", 0.8869, 0.8818, 0.4539], ["Al", 0.8201, 0.1551, 0.6473]]}, "definitions": "The barrier for holes is the channel's valence edge less the insulator's, and that for electrons is the insulator's conduction edge less the channel's. By our own rule, the glass's valence edge passes over one filled level for every 20 anions, which in oxides usually puts it 0.2 to 0.7 eV under the highest, and with nitrogen can put it further. Its conduction edge passes over up to as many empty levels that are spread over fewer than ten atoms.", "run_times": ["r²SCAN and HSE06 on the channel's crystal in our DFT code (8 atoms): 40 s on 16 vCPUs (AMD EPYC).", "melt, quench and vibrations of the glass with PET-MAD, 6 runs (124 atoms): 1,903 to 2,320 s each on 4 vCPUs (AMD EPYC).", "r²SCAN relaxation of the glass in our DFT code, 6 runs (124 atoms): 121 to 415 s each on 16 vCPUs (AMD EPYC, Intel Xeon).", "levels of the glass in our DFT code, once with HSE06 and twice with dielectric-dependent PBE0, 6 runs (124 atoms): 159 to 319 s each on 16 vCPUs (AMD EPYC, Intel Xeon).", "melt and quench of the insulator on the channel with PET-MAD, 10 runs (247 atoms): 675 to 2,429 s each on 16 vCPUs (AMD EPYC, Intel Xeon).", "r²SCAN relaxation of the stack in our DFT code, 10 runs (247 atoms): 156 to 357 s each on 16 vCPUs (AMD EPYC, Intel Xeon)."]}